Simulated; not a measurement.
{"formula": "K2Mg(CO3)2", "space_group": "R-3m", "property": "the elastic constants, and the bulk, shear and Young's moduli", "method": {"name": "small strains, starting from the crystal as relaxed in vdW-DF3-opt2", "program": "VASP 6.6.1", "run_in": "vdW-DF3-opt2", "as_run": ["VASP strained the relaxed crystal, in vdW-DF3-opt2."], "by_quantity": ["bulk modulus: vdW-DF3-opt2, Hill's mean"], "in_general": "The cell is strained slightly along each independent direction, its atoms are relaxed, and the elastic constants are read from the stresses, in the ground state's own method and magnetic order. The moduli are Hill's means for a dense polycrystal at 0 K. They say how a perfect crystal gives at first, and nothing of when it yields or breaks. Our DFT code, VASP or ABINIT gives the forces and stresses, and our own scripts fit the constants to them. Outside our DFT code they also relax the atoms, and they correct VASP's stress for its cutoff."}, "notes": ["VASP strained the relaxed crystal, in vdW-DF3-opt2."], "caution": "Some of these results are doubtful; see the notes after them.", "structure": {"cell": {"a": 5.166, "c": 17.008}, "sites": [["K", "6c", 0, 0, 0.2105], ["Mg", "3a", 0, 0, 0], ["C", "6c", 0, 0, 0.4048], ["O", "18h", 0.1448, 0.8552, 0.5938]], "relaxed_in": "vdW-DF3-opt2", "starting_structure": "a calculated one from the Materials Project"}, "values": {"bulk_modulus_in_GPa": 64, "shear_modulus_in_GPa": 26, "Young's_modulus_in_GPa": 70}, "notes_on_the_results": {"notes": ["Elastic constants in GPa (atoms relaxed under strains of about 1%, x along a and y in the plane of a and b): C₁₁ = 178, C₁₂ = 55.7, C₁₃ = 31.9, C₃₃ = 65.0, C₄₄ = 8.8, C₁₄ = 0.2.", "A polycrystal, by Hill's mean: bulk modulus 64.4 GPa, shear modulus 26.4 GPa, Young's modulus 69.8 GPa, Poisson's ratio 0.32. The crystal is so anisotropic that the mean is only a rough guide, since Reuss's and Voigt's bounds put the shear modulus between 17.1 and 35.8 GPa."]}, "run_times": {"this_calculation": ["The learned potential PET-OMat, finite-difference Hessian to precondition DFT's relaxation, 5 runs (11 atoms): 15 to 23 s each on 4 vCPUs (AMD EPYC), summing to 83 s.", "VASP, vdW-DF3-opt2 relaxation in a fixed cell for the elastic constants, 5 runs (11 atoms, 196 k-points): from 64 s (2 steps) to 5.5 min (3 steps) on 16 vCPUs, summing to 20 min.", "Together these used 5.5 vCPU-hours."]}}